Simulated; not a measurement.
{"formula": "Li2CrTi2S6", "space_group": "C2/m", "property": "relaxed structure and formation energy", "method": {"name": "r²SCAN", "program": "dft", "known_error": "On compounds other than oxides and halides in our tests, it missed measured formation enthalpies by 0.06 eV per atom and volumes by 1.6% on average. Its competing phases and elements may have used any of our builds. Put on one zero, their energies agreed within 0.13 meV per atom in nine of ten, but about one magnetic run in fifty ended in another state."}, "notes": ["A learned potential took the relaxation's first steps, and DFT finished it. No distortion of lower symmetry was looked for, except any that an order of spins or orbitals brings, so the crystal may be unstable against one.", "The hull is built from a list of measured and predicted phases of these elements, in the same method. Most of those were relaxed by a learned potential and then loosely by DFT, which in a few left the potential's cell as it was.", "In our tests the cohesive energies of 22 transition metals missed by 0.4 eV per atom on average, and a compound carries its elements' errors in proportion.", "A label such as S1 counts that element's sites, in the structure's order.", "The formation energy is relative to bcc Li, antiferromagnetic bcc Cr, ω-Ti (lower in r²SCAN than its usual form) and orthorhombic S₈.", "Our list of phases has no other structure of this formula, so none was compared.", "Its gap is called direct or indirect in the zone of the magnetic cell, which is twice as large as the crystal's primitive cell and folds its bands.", "r²SCAN can choose the wrong magnetic order, or give one to a crystal that really has none."], "caution": "Some of these results are doubtful; see the notes after them.", "structure": {"cell": {"a": 5.992, "b": 10.457, "c": 6.404, "beta": 107.01}, "sites": [["Li", "4g", 0, 0.1731, 0], ["Cr", "2c", 0, 0, 0.5], ["Ti", "4h", 0, 0.3455, 0.5], ["S", "4i", 0.2489, 0, 0.2626], ["S", "8j", 0.2335, 0.1663, 0.7223]], "relaxed_in": "r²SCAN", "before_relaxation": {"source": "a calculated one from the Alexandria database", "space_group": "C2/m", "cell": {"a": 5.927, "b": 10.277, "c": 6.515, "beta": 107.59}, "sites": [["Li", "4g", 0, 0.1682, 0], ["Cr", "2c", 0, 0, 0.5], ["Ti", "4h", 0, 0.3337, 0.5], ["S", "4i", 0.2503, 0, 0.2702], ["S", "8j", 0.2399, 0.1639, 0.7291]]}}, "values": {"formation_energy_eV_per_atom": -1.473, "energy_above_hull_meV_per_atom": 20, "cohesive_energy_eV_per_atom": 4.54, "band_gap_eV": 0.22, "gap_is_direct": false, "least_direct_gap_eV": 0.24, "density_g_per_cm3": 3.06, "volume_Å3_per_atom": 17.44, "magnetic_order": "antiferromagnetic", "kind_of_order_is_decided_in_this_method": true, "net_moment_μB_per_formula_unit": 0.0, "dimensions_of_bonding": 3, "is_polar": false, "nearest_neighbours_Å": {"Cr–S": 2.42, "Ti–S": 2.42, "Li–S": 2.57}, "neighbours": {"Li": "6 S (2 at 2.57 and 4 at 2.62 Å) [LiS₆ octahedron, angles 82 to 100°]", "Cr": "6 S at 2.42 Å [CrS₆ octahedron]", "Ti": "6 S (2 at 2.42, 2 at 2.43 and 2 at 2.52 Å) and 1 Ti at 3.23 Å [TiS₆ octahedron, angles 84 to 96°]", "S1": "2 Ti at 2.42 Å, 1 Cr at 2.42 Å and 2 Li at 2.62 Å", "S2": "1 Cr at 2.42 Å, 2 Ti at 2.43 and 2.52 Å and 2 Li at 2.57 and 2.62 Å"}, "shortest_distances_of_other_pairs_Å": {"Li–Li": 3.4, "Cr–Ti": 3.4, "Li–Ti": 3.67, "Li–Cr": 3.68}, "lowest_mixture_of_other_formulas": [{"formula": "LiTi2S4", "space_group": "C2/m", "share_of_atoms": 0.636, "formation_energy_eV_per_atom": -1.603, "structure_is_from": "the Materials Project"}, {"formula": "LiCrS2", "space_group": "P-3m1", "share_of_atoms": 0.364, "formation_energy_eV_per_atom": -1.299, "structure_is_from": "the Materials Project"}], "energy_above_that_mixture_meV_per_atom": 20}, "notes_on_the_results": {"notes": ["Through its 6 S, Li shares edges with 3 Li, 2 Cr and 4 Ti, and corners with 2 Cr and 4 Ti. Through its 6 S, Cr shares edges with 4 Li and 6 Ti, and corners with 4 Li. Through its 6 S, Ti shares edges with 4 Li, 3 Cr and 3 Ti, and corners with 4 Li.", "Calculated moments can open a gap as narrow as this crystal's in one that is really a metal, as r²SCAN's do in TaSe₂, though a real gap may also be wider."]}, "run_times": {"relaxation_and_ground_state": ["The learned potential PET-OMat, first guess at the structure, which DFT may not use (11 atoms): 8 s on 4 vCPUs (AMD EPYC).", "r²SCAN single point (11 atoms, 60 k-points, spin-polarised): 3.4 min on 4 vCPUs (Intel Xeon).", "r²SCAN relaxation, 3 runs (spin-polarised): from 12 s (11 atoms, 100 k-points, 6 steps) to 63 s (11 atoms, 245 k-points, 13 steps) on 16 vCPUs (Intel Xeon), summing to 97 s.", "r²SCAN single point (11 atoms, 240 k-points, light settings): 29 s on 4 vCPUs (Intel Xeon).", "r²SCAN single point, 14 runs (spin-polarised): from 6 s (11 atoms, 294 k-points, light settings) to 55 s (44 atoms, 72 k-points, light settings) on 16 vCPUs, summing to 3.9 min.", "r²SCAN single point with band energies, 3 runs (22 atoms, 256 k-points, spin-polarised): from 29 s (bands at 15 k-points) to 75 s (bands at 118 k-points) on 16 vCPUs (Intel Xeon), summing to 2.5 min.", "Together these used 2.4 vCPU-hours."]}}